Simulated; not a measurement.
{"reaction": "GaH2(OEt) → GaH3 + MeCHO", "what": "β-Hydride elimination from OEt in ethoxodihydridogallium, in the gas", "ligands": {"OEt": "ethoxo"}, "about": "Each species is calculated as one uncharged molecule in vacuum, in its lowest form found, whatever its form in a real solid, liquid or vapour. Molecules are chosen to fill series, and some have never been made.", "series": ["β-Hydride elimination from OEt in MH2(OEt), in the gas", "β-Hydride elimination from X in GaH2X, in the gas", "β-Hydride elimination from OEt in Ga(OEt)Z2, in the gas"], "method": {"program": "The DFT code, in Gaussian basis sets, with all electrons and scalar relativity (X2C).", "structures": "Shapes, conformers and spins were searched with the learned potential OrbMol-v2. The lowest few of each spin were then relaxed in PBE0-D3(BJ), which also gave the harmonic vibrations. That used x2c-TZVPPall on C and H, and the energies' basis on other atoms.", "energies": "Single points on those structures, each with a search for lower electronic states, in x2c-TZVPPall (quadruple zeta from K on) with added diffuse functions, and with no counterpoise correction. Open shells are unrestricted, and so is a singlet where that lowers it. Each species has the spin that is lowest in ωB97M-V, which is the main method. ωB97M(2) is a double hybrid.", "CCSD(T)": "On restricted Hartree–Fock orbitals, in x2c-TZVPPall, plus MP2's change on going to x2c-QZVPPall with added diffuse functions. Hf to Hg instead have cc-pwCVTZ-PP and cc-pwCVQZ-PP, with core potentials. The valence is correlated, with any shells just under it, and the rest is frozen. It isn't extrapolated to a complete basis.", "thermal_terms": "An ideal gas at 1 bar, of rigid rotors with PBE0-D3(BJ)'s unscaled harmonic vibrations. The entropy of modes under about 100 cm⁻¹ is damped by Grimme's formula. Only one conformer counts, so entropies and free energies of floppy molecules are rough. All the methods share these terms, and the spin–orbit shift.", "charges_and_bond_orders": "Intrinsic charges and spin populations come from the DFT code's own form of intrinsic atomic orbitals, and bond orders are Wiberg–Mayer indices in similar orbitals.", "spin_orbit_coupling": "Only degenerate radicals' first-order lowering is counted, from their PBE0 orbitals, or for a free atom from the DFT code's built-in PBE atom."}, "check_against_measurements": "This kind of step is unchecked, as the check had no such case. On 16 measured enthalpies of reductive elimination (of H2, CH4, SiH4 or a halogen, mostly from groups 13 and 14), ωB97M-V is off by a mean of 11 kJ/mol (3.7%), and passes the marks that were set beforehand.", "check_of_the_search": "Of 139 random reactions that were searched again, with 2.5 times the effort and other random starts, 0 of 263 species and 2 of 32 saddles came out over 4 kJ/mol lower. The largest fall in a barrier was 41 kJ/mol (13%). The reaction enthalpies moved by a mean of 0.1 kJ/mol (0.04%). That leaves out 1 whose repeat hadn't ended.", "products_less_reactants": {"enthalpy_at_298_K_kJ_per_mol": {"ωB97M-V": 124.0, "PBE0-D3(BJ)": 131.0, "r²SCAN-D4": 131.3, "ωB97M(2)": 128.8, "CCSD(T)": 130.6}, "agreement": "The 5 values agree on its sign. They span 7 kJ/mol, or 6% of ωB97M-V's.", "its_parts_kJ_per_mol": {"ωB97M-V electronic energy": 144.5, "spin–orbit shift": 0.0, "PBE0-D3(BJ) zero-point energy": -24.6, "heating to 298 K": 4.0}, "PBE0-D3(BJ)_entropy_at_298_K_J_per_mol_K": 143, "ωB97M-V_Gibbs_energy_at_1_bar_kJ_per_mol": {"298 K": 81, "500 K": 51, "700 K": 22}, "D3(BJ)_dispersion's_part_of_PBE0's_value_kJ_per_mol": 6.0}, "barrier": {"path": "One step, in the reactant's spin, in which a hydrogen moves from the ligand's β carbon to the centre, through a four-membered ring. No other mechanism was searched, and one may be faster.", "search": "It's the lowest found in 16 tries with the learned potential OrbMol-v2, refined in PBE0-D3(BJ). It was followed downhill to both sides in PBE0-D3(BJ) too.", "check_against_measurements": "This reaction counts as unchecked, as the check had too few cases like it. A check on 9 measured activation energies (of β-hydride elimination from alkyls of B, Al and Ga, and of the decay of SiH4, Si2H6 and GeH4) missed its marks, as only 5 gave a saddle in PBE0. With ωB97M-V added for such saddles, 9 of the same cases give one, and ωB97M-V is off by a mean of 10 kJ/mol (6.3%), and most on Si2H6, whose saddle lies under its products. Its changes between like molecules are 83% off, and too few are clear for a verdict.", "notes": ["In enthalpy the saddle lies below the separate products, so parting those takes more than this barrier."], "from_the_separate_reactants_to_the_saddle_without_tunnelling": {"enthalpy_at_298_K_kJ_per_mol": {"ωB97M-V": 121.9, "PBE0-D3(BJ)": 117.9, "r²SCAN-D4": 107.3, "ωB97M(2)": 126.3, "CCSD(T)": 127.6}, "agreement": "The 5 values agree on its sign. They span 20 kJ/mol, or 17% of ωB97M-V's.", "its_parts_kJ_per_mol": {"ωB97M-V electronic energy": 138.1, "spin–orbit shift": 0.0, "PBE0-D3(BJ) zero-point energy": -15.3, "heating to 298 K": -0.9}, "PBE0-D3(BJ)_entropy_at_298_K_J_per_mol_K": -8, "ωB97M-V_Gibbs_energy_at_1_bar_kJ_per_mol": {"298 K": 124, "500 K": 125, "700 K": 126}, "D3(BJ)_dispersion's_part_of_PBE0's_value_kJ_per_mol": -0.9}, "saddle_in_PBE0-D3(BJ)": {"imaginary_wavenumber_cm⁻¹": 461, "breaking": [{"bond": "C–H", "length_Å": 1.84, "order": 0.21}, {"bond": "Ga–O", "length_Å": 2.065, "order": 0.37}], "forming": [{"bond": "Ga–H", "length_Å": 1.646, "order": 0.64}], "moving_hydrogen's_intrinsic_charge_e": -0.15, "centre's_intrinsic_charge_e": 0.49, "atoms_Å": "Ga 0.000 0.000 0.000; H -0.055 -1.474 0.445; H -0.192 0.680 -1.369; C 1.404 0.907 2.929; C 1.346 1.275 1.486; O 1.893 0.561 0.604; H 0.642 1.425 3.508; H 2.389 1.221 3.294; H 1.323 -0.171 3.058; H -0.453 0.974 1.246; H 1.128 2.329 1.260"}}, "rates": {"method": "Transition-state theory for this one path, with no tunnelling or recrossing. It's capped where the step or its reverse would outrun the collisions of hard spheres 5 Å across. It's the forward rate alone, in the high-pressure limit, so a small molecule at a reactor's pressure can be far slower, and a surface far faster. The rates aren't checked against measurements, and an error of 10 kJ/mol changes one 8-fold at 300 °C. The methods share their entropies, whose error can be tenfold too, and isn't in the spread.", "200 °C": {"log10_of_the_rate_per_s": {"ωB97M-V": -0.8, "PBE0-D3(BJ)": -0.4, "r²SCAN-D4": 0.8, "ωB97M(2)": -1.3, "CCSD(T)": -1.5}, "spread_across_methods_in_powers_of_ten": 2.2, "in_ωB97M-V": {"set_by": "the saddle", "ΔH_kJ_per_mol": 122, "log10_of_the_prefactor_of_exp(−ΔH/RT)_per_s": 12.6}}, "300 °C": {"log10_of_the_rate_per_s": {"ωB97M-V": 1.6, "PBE0-D3(BJ)": 2.0, "r²SCAN-D4": 3.0, "ωB97M(2)": 1.2, "CCSD(T)": 1.1}, "spread_across_methods_in_powers_of_ten": 1.9, "in_ωB97M-V": {"set_by": "the saddle", "ΔH_kJ_per_mol": 122, "log10_of_the_prefactor_of_exp(−ΔH/RT)_per_s": 12.7}}, "400 °C": {"log10_of_the_rate_per_s": {"ωB97M-V": 3.4, "PBE0-D3(BJ)": 3.7, "r²SCAN-D4": 4.5, "ωB97M(2)": 3.0, "CCSD(T)": 2.9}, "spread_across_methods_in_powers_of_ten": 1.6, "in_ωB97M-V": {"set_by": "the saddle", "ΔH_kJ_per_mol": 122, "log10_of_the_prefactor_of_exp(−ΔH/RT)_per_s": 12.8}}}, "species": [{"species": "GaH2(OEt)", "name": "ethoxodihydridogallium", "formula": "C2H7GaO", "spin": "singlet", "starts_relaxed": {"by the learned potential": 32, "by DFT, until clearly higher": 2}, "in_PBE0-D3(BJ)": {"bonds_to_the_centre": [{"ligand": "H", "count": 1, "distances_Å": {"Ga–H": 1.55}, "bond_order": 0.91, "relaxed_force_constant_N_per_m": 230, "ligand's_intrinsic_charge_e": -0.17}, {"ligand": "H", "count": 1, "distances_Å": {"Ga–H": 1.539}, "bond_order": 0.94, "relaxed_force_constant_N_per_m": 242, "ligand's_intrinsic_charge_e": -0.15}, {"ligand": "OEt", "count": 1, "distances_Å": {"Ga–O": 1.776}, "bond_order": 0.9, "relaxed_force_constant_N_per_m": 369, "ligand's_intrinsic_charge_e": -0.42}], "angles_degrees": {"H–Ga–H": [130], "H–Ga–O": [114, 116]}, "centre's_charge_e": {"intrinsic": 0.74, "Bader": 1.38}, "dipole_moment_D": 1.1, "highest_filled_level_eV": -7.87, "orbital_gap_eV": 6.62, "zero_point_energy_kJ_per_mol": 219.6, "entropy_at_298_K_J_per_mol_K": 337, "strongest_harmonic_infrared_bands_[cm⁻¹,km/mol]": [[620, 94], [723, 120], [1145, 154], [1994, 117], [2042, 142]], "atoms_Å": "Ga 0.000 0.000 0.000; H -1.206 -0.663 0.714; H 0.627 -0.285 -1.376; C 1.240 0.981 3.239; C 0.402 1.685 2.194; O 0.790 1.318 0.891; H 0.974 1.319 4.243; H 2.300 1.180 3.075; H 1.085 -0.100 3.193; H -0.661 1.471 2.370; H 0.527 2.769 2.284"}}, {"species": "GaH3", "name": "gallium trihydride", "formula": "H3Ga", "spin": "singlet", "starts_relaxed": {"by the learned potential": 16, "by DFT, until clearly higher": 3}, "in_PBE0-D3(BJ)": {"bonds_to_the_centre": [{"ligand": "H", "count": 3, "distances_Å": {"Ga–H": 1.554}, "bond_order": 0.95, "relaxed_force_constant_N_per_m": 228, "ligand's_intrinsic_charge_e": -0.16}], "angles_degrees": {"H–Ga–H": [120]}, "centre's_charge_e": {"intrinsic": 0.47, "Bader": 1.18}, "dipole_moment_D": 0.0, "highest_filled_level_eV": -8.59, "orbital_gap_eV": 6.77, "zero_point_energy_kJ_per_mol": 49.2, "entropy_at_298_K_J_per_mol_K": 218, "strongest_harmonic_infrared_bands_[cm⁻¹,km/mol]": [[732, 157], [766, 275], [1989, 496]], "atoms_Å": "Ga 0.000 0.000 0.000; H 0.301 0.939 -1.200; H 1.107 -0.299 1.048; H -1.408 -0.639 0.152"}}, {"species": "MeCHO", "name": "acetaldehyde", "formula": "C2H4O", "smiles": "CC=O", "spin": "singlet"}], "run_times": ["search over shapes, conformers and spins, with the learned potential OrbMol-v2, 3 runs (4 to 11 atoms): 14 to 56 s each on 4 vCPUs (AMD EPYC, Intel Xeon).", "PBE0-D3(BJ) relaxations and vibrations, in the DFT code, 3 runs (4 to 11 atoms): 23 to 125 s each on 4 vCPUs (AMD EPYC).", "single points in four functionals, with PBE0's charges and bond orders, in the DFT code, 4 runs (4 to 11 atoms): 18 to 75 s each on 4 vCPUs (AMD EPYC).", "CCSD(T) in a triple-zeta basis, and MP2 in a quadruple-zeta one, in the DFT code, 2 runs (11 atoms): 30 to 33 s each on 16 vCPUs (AMD EPYC).", "CCSD(T) in a triple-zeta basis, and MP2 in a quadruple-zeta one, in the DFT code, 2 runs (4 to 7 atoms): 6 to 10 s each on 4 vCPUs (AMD EPYC).", "search for the saddle point, with the learned potential OrbMol-v2 (11 atoms): 84 s on 4 vCPUs (AMD EPYC).", "PBE0-D3(BJ) saddle search and vibrations, in the DFT code (11 atoms): 292 s on 4 vCPUs (AMD EPYC)."]}